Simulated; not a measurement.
{"formula": "UN", "space_group": "R-3m", "property": "altermagnetism and spin splitting", "method": {"name": "r²SCAN", "program": "dft", "known_error": "Its classing of a given order agreed with a second analysis for all 137 antiferromagnets in our tests, so it is as sure as the calculated order and structure."}, "notes": ["The values leave out spin–orbit coupling.", "The remaining notes are on the crystal's structure and ground state.", "The moments on uranium are the spins alone, without the orbital moment, which opposes the spin and is usually as large or larger. The real moments on uranium, and their order, may be quite different, and in many such metals they vanish.", "DFT can miss strong correlation in the 5f bands of uranium, so the real states at the Fermi level may be quite different.", "r²SCAN can give a metal moments that are too large, or that the real one lacks, and can choose the wrong order."], "caution": "The crystal's structure or ground state is in some doubt; see the notes after the results.", "structure": {"cell": {"a": 3.412, "c": 8.805}, "sites": [["U", "3a", 0, 0, 0], ["N", "3b", 0, 0, 0.5]], "relaxed_in": "r²SCAN", "starting_structure": "a measured one from the Crystallography Open Database"}, "values": {"is_altermagnet": false, "largest_spin_moment_within_a_sphere_μB": 1.55}, "measured": ["Measured on UN (rocksalt, Fm-3m): ordered moment 0.75 μB (for U, neutron diffraction).", "Measured on UN (NaCl type, Fm-3m): ordered moment 0.75 μB (for U, 0 K, neutron diffraction).", "Measured on UN (NaCl type, Fm-3m): ordered moment 0.75 μB (for U, extrapolated to 0 K, neutron diffraction)."], "ground_state": {"method": "r²SCAN", "program": "dft", "energy_above_hull_meV_per_atom": 0, "magnetic_order": "antiferromagnetic"}, "notes_on_the_results": {"notes": ["In the calculated order, spins are parallel out to 3.41 Å, and opposed in all of the U–U pairs at 3.53 Å and in all at 4.91 Å. The real crystal's pattern can be another.", "It isn't an altermagnet, since a translation takes one spin's atoms to the other's, which makes the two spins' bands the same at every k-point. None of the orders that were searched is one.", "The remaining notes are on the crystal's structure and ground state.", "The crystal's relaxation began in space group Fm-3m with 2 atoms in the primitive cell, and didn't keep that symmetry.", "A partly filled 5f shell has several states in r²SCAN, and a calculation can end in one that is up to 0.1 eV per atom above the lowest, with another gap and another ranking of the magnetic orders. In our tests, r²SCAN's volumes for metals with moments on uranium ran from 4% too small to 7% too large. An order of the 5f electrons can distort a crystal far more here than it really does: in our tests it strained a cubic one by 3.5%. In our tests against measurement, r²SCAN bound U₂N₃ too strongly, by 0.12 to 0.15 eV per atom, though it had UN's formation energy right.", "Against the structure on which the magnetic orders were first compared, the lowest one's relaxation strains the crystal by up to 4.0%.", "Spin–orbit coupling takes the ground state's density of states at the Fermi level from 0.60 to 0.73 per eV per atom."]}}